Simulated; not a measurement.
{"property": "capture of carriers at a defect's level", "host": "germanium", "formula": "Ge", "space_group": "Fd-3m", "defect": "Pd on a site of Ge", "symbol": "Pd_Ge", "level": "(-1/-2)", "series": ["Capture at the levels of Pd_Ge in germanium", "Capture at the (-1/-2) level of Pd_Ge in germanium, alone and with a neighbouring defect", "Capture at the (-1/-2) level of defects on a site of Ge in germanium", "Capture at the (-1/-2) level of Pd on a group-IV site, in several hosts"], "method": "Every value is calculated by DFT, and not measured, in our plane-wave PAW DFT code. Each is under its method's name: the screened hybrid HSE06; DD-r²SCAN, which is r²SCAN with a share of 1/ε∞ = 0.065 of unscreened exact exchange; the middle-range hybrid HISS; or plain r²SCAN, whose gap is too narrow. The cell has 216 sites, on the measured lattice (at 298 K, doi:10.1107/S0021889875010965), with a shifted 2×2×2 k-mesh and smooth cutoffs centred on 360 eV (HSE06 and HISS) and 390 eV (DD-r²SCAN and r²SCAN). The defect's runs and the band edges take large frozen cores for Ge. Each charge's start came from a search of many sites, shapes and spins in r²SCAN and HSE06. HSE06 relaxed those starts. To find two states that a downhill path joins, one charge's structure is then given the other charge and relaxed. Each method relaxed both states at those spins, and followed each along the line through the minima, with closed shells kept unpolarised. Lower electronic states were searched for at both minima's structures, and not at the other points. The points take a looser SCF tolerance than the default, which moved a test's energy by under 0.2 meV. Where the carrier leaves its orbital on the defect, the difference of the two curves is extended as a straight line. Levels have Kumagai and Oba's correction (Phys. Rev. B 89, 195205), and count from that method's own band edges. Cross-sections follow Alkauskas, Yan and Van de Walle (Phys. Rev. B 90, 075202), on each method's anharmonic curves. All take HSE06's electron–phonon coupling with the bands within 26 meV of the edge, uncorrected for the cell's charge, and a point charge's Sommerfeld factor at HSE06's harmonic mean mass. That analysis is by our own code. There is no spin–orbit coupling, dispersion term, vibrational entropy or narrowing of the gap by vibrations.", "lab_check": {"result": "This kind missed most of the marks that were set before it was compared with measurements. Only its levels passed. The figures are HSE06's, mostly for Si, Ge and GaN, and no gate oxide or silicon nitride was checked.", "levels": "Passed in HSE06 and DD-r²SCAN, and missed in the other two. 55 of 57 were found, and missed by 0.13 eV on average (10% of the gap), and by up to 0.67. DD-r²SCAN's missed by 0.13, HISS's by 0.18 and r²SCAN's by 0.28. Differences within a host missed by 0.14 eV, which is 90% of their mean size, though those over 0.2 eV had the right sign in 93% of pairs. The only three in oxides (Ga₂O₃ and ZnO) were all about 0.4 eV too shallow (34 to 71% of their depth). HSE06's gaps of GaN and AlN are 8% too narrow, and the other hybrids' 5 to 16% too wide. Oxides' gaps may be further off.", "relaxation_energies": "Missed. 20 were too large by 0.17 eV on average (53% of the measured mean), as an offset and not a factor, and the other hybrids' were larger still. In GaN about 0.07 eV of that comes from how the measured ones are defined. Changes within a host were good to 28%, and those over 0.1 eV had the right sign in 96% of pairs. Ten phonon energies were 37% too low, largely as they leave out the ions beyond the cell.", "light": "Missed. All 16 energies were too low, by 0.45 eV on average (17%; DD-r²SCAN's missed by 12% and HISS's by 11%) and by up to 1.3 in ZnO, though changes over 0.2 eV within a host all had the right sign. Ten widths in GaN were within 11% on average, but their order was unreliable.", "cross_sections": "Missed badly. 30 of 44 got a value. The 16 that release under three times their relaxation energy were off by a median factor of 10, and by up to 10⁵. The other 14 were off by a median factor of about 6,000, and by up to 10¹⁰ or more, nearly all too low, as were all 7 at attractive centres.", "barriers": "Missed. The cross-sections' own had a value for only 11, which missed by 0.02 eV on average, or as much as their size. Of the 16 classical barriers on the curves, 8 were under 0.1 eV, and the rest were 0.12 to 2.3 eV. So a high barrier or a small cross-section here doesn't show that the real capture is slow."}, "known_error": "A random sample, of 69 levels of 25 defects, was repeated in HSE06 in a cell about twice as large, at one k-point. In gaps over 2 eV the levels moved by 0.3% of the gap on average, the relaxation energies by 1.5% of their mean and the barriers by 5% of theirs. In narrower gaps those were 1.3%, 7% and 27%, the last mostly in a few cases. Cross-sections typically moved under twofold, but at worst by over 10⁵ (in Ge). By the later, fuller set of those repeats, about one in nine distances between the minima, and one in seven Huang–Rhys factors, moved by 10% or more. Searching 26 crossings in all coordinates changed their barriers by about 20% of their mean, and lowered 5 by over 0.1 eV. In a small cell, VASP's HSE06 repeated 172 sums of the two relaxation energies to 0.3% of their mean in the wider gaps, and to 0.5% in the narrower. In one more it ended in another electronic state, and was 55% higher. A barrier that rests on an extended curve is rough. Searching 47 defects again, with three times the random moves, found a state that was over 0.1 eV lower at 5 of their 154 stable charges (3%), all in oxides.", "definitions": "Q is the mass-weighted distance along the straight line from the higher charge's minimum (x = 0) to the lower's (x = 1). A charge's relaxation energy is its energy at the other's structure above its own minimum. Its phonon energy is from the cell's curvature along Q about that minimum, and its Huang–Rhys factor counts the phonons in its relaxation. A barrier on the curves is the least classical energy at which the two states meet, with the carrier at its band's edge. Tunnelling or a crossing off the line can make a real activation energy far lower, and a repulsive centre's field adds to it. Marcus's is (released − λ)²/4λ, for the mean relaxation energy λ, where the two are within twofold. A capture is inverted if it releases more than the final charge's relaxation energy. Light's energies are vertical ones, between the level and that band's edge. They're given where they lie in the gap and both charges keep the carrier on the defect, and don't show that it glows. A width is at half height, for a Gaussian. It takes one vibration along the line for all those in the cell, and so is narrower than they would give wherever soft and stiff ones both take part. A cross-section is for direct capture by many phonons alone, into one final structure, and is the coefficient over √(3kT/m), with the density-of-states mass. It leaves out capture through excited or hydrogen-like states, other vibrations, Auger capture and light, so a real one can be far larger. The carrier is taken to be in its band, though many oxides trap holes by themselves. A host's atom between the sites, with an empty site beside it, has sometimes just swung aside by about 1 Å, with its bonds whole. A small v is a vacancy.", "notes_with_values_in_HSE06_unless_they_name_another_method": ["Some of these results are doubtful; see the notes after them."], "band_gap_eV": {"HSE06": 0.79, "DD-r²SCAN": 0.7, "HISS": 1.06, "r²SCAN": 0.45}, "level_above_valence_band_eV": {"HSE06": 0.66, "DD-r²SCAN": 0.63, "HISS": 0.82, "r²SCAN": 0.54}, "distance_between_the_minima_u½Å": {"HSE06": 3.98, "DD-r²SCAN": 3.47, "HISS": 3.7, "r²SCAN": 1.98}, "longest_move_of_an_atom_Å": {"HSE06": 0.22, "DD-r²SCAN": 0.19, "HISS": 0.2, "r²SCAN": 0.07}, "states": [{"charge": -1, "net_spin_μB": 1, "structure_in_HSE06": "One Pd lies on a 4-fold site of Ge, with 4 Ge at 2.37 to 2.42 Å.", "relaxation_energy_eV": {"HSE06": 0.12, "DD-r²SCAN": 0.07, "HISS": 0.16, "r²SCAN": 0.05}, "phonon_energy_meV": {"HSE06": 10, "DD-r²SCAN": 10, "HISS": 11, "r²SCAN": 10}, "Huang_Rhys_factor": {"HSE06": 12.0, "DD-r²SCAN": 7.0, "HISS": 15.0, "r²SCAN": 4.7}}, {"charge": -2, "net_spin_μB": 0, "structure_in_HSE06": "One Pd lies on a 4-fold site of Ge, with 4 Ge at 2.37 Å.", "relaxation_energy_eV": {"HSE06": 0.11, "DD-r²SCAN": 0.1, "HISS": 0.12, "r²SCAN": 0.06}, "phonon_energy_meV": {"HSE06": 7, "DD-r²SCAN": 8, "HISS": 9, "r²SCAN": 11}, "Huang_Rhys_factor": {"HSE06": 14.0, "DD-r²SCAN": 12.0, "HISS": 14.0, "r²SCAN": 5.0}}], "electron_capture": {"reaction": "Pd_Ge(-1) + e⁻ → Pd_Ge(-2)", "centre": "repulsive", "energy_released_eV": {"HSE06": 0.14, "DD-r²SCAN": 0.08, "HISS": 0.25, "r²SCAN": -0.09}, "barrier_on_the_curves_eV": {"HSE06": 0.0, "DD-r²SCAN": 0.0, "HISS": 0.07, "r²SCAN": 0.11}, "Marcus's_barrier_eV": {"HSE06": 0.0, "DD-r²SCAN": 0.0, "HISS": 0.02, "r²SCAN": 0.1}, "emitted_light_eV": {"HISS": 0.13}, "its_width_at_0_K_eV": {"HISS": 0.07}, "absorbed_light_that_frees_the_carrier_eV": {"HSE06": 0.25, "DD-r²SCAN": 0.15, "HISS": 0.41}, "no_cross_section": "No usable electron–phonon coupling was obtained."}, "hole_capture": {"reaction": "Pd_Ge(-2) + h⁺ → Pd_Ge(-1)", "centre": "attractive", "energy_released_eV": {"HSE06": 0.66, "DD-r²SCAN": 0.63, "HISS": 0.82, "r²SCAN": 0.54}, "barrier_rests_on_an_extended_curve_in": "HSE06, DD-r²SCAN and HISS", "barrier_on_the_curves_eV": {"HSE06": 0.48, "DD-r²SCAN": 0.56, "HISS": 0.61, "r²SCAN": "not found, as too few points count"}, "Marcus's_barrier_eV": {"HSE06": 0.66, "DD-r²SCAN": 0.88, "HISS": 0.81, "r²SCAN": 1.12}, "emitted_light_eV": {"HSE06": 0.54, "DD-r²SCAN": 0.56, "HISS": 0.65}, "absorbed_light_that_frees_the_carrier_eV": {"HSE06": 0.76, "HISS": 0.94}, "doubts_on_the_cross_section": "In HSE06 the capture releases over three times its relaxation energy, where one vibration gives far too little, and other routes usually take over. An attractive centre often captures much faster through its hydrogen-like states.", "direct_multiphonon_cross_section_at_300_K_cm²": {"HSE06": 3.1e-20, "DD-r²SCAN": 3.6e-21, "HISS": 3.7e-22}, "its_range_among_the_hybrids_in_decades": 1.9, "in_HSE06": {"coupling_eV_per_u½Å": 0.01, "coupling_taken_at": "Pd_Ge(-1)", "Sommerfeld_factor_at_300_K": 5.9, "coefficient_at_300_K_cm³_per_s": 5.8e-13, "cross_section_cm²": {"150 K": "under 1e-24", "450 K": 2.8e-18}, "its_activation_energy_near_300_K_eV": 0.33}}, "agreement_between_methods": {"the_level_lies": {"in the gap's upper half": "HSE06, DD-r²SCAN and HISS", "outside the gap": "r²SCAN"}, "the_lower_barrier_on_the_curves_is": {"the electron's": "HSE06, DD-r²SCAN and HISS"}, "the_electron's_capture_is": {"inverted": "HSE06 and HISS", "not inverted": "DD-r²SCAN and r²SCAN"}, "the_hole's_capture_is": {"inverted": "HSE06, DD-r²SCAN, HISS and r²SCAN"}, "range_of_λ_among_the_hybrids_as_percent_of_its_mean": 51}, "atoms_in_HSE06": {"orbital_that_takes_the_carrier": "By Löwdin's projections at x = 0.5 and one k-point, which can make like atoms differ, it has 21% on Ge3 (mostly p), 14% on Pd1 (mostly d) and 13% on Ge4 (mostly p), and 14% on the half of the atoms that is furthest from the defect.", "bonds_and_near_distances_that_change_most_Å_from_-1_to_-2": ["Ge3–Pd1 2.415 → 2.365", "Ge4–Pd1 2.415 → 2.365", "Ge3–Ge6 2.446 → 2.400", "Ge5–Ge4 2.446 → 2.400", "Ge6–Ge8 2.450 → 2.418", "Ge7–Ge5 2.449 → 2.418"], "columns": "atom | place at x = 0, in Å from the defect's middle | move to x = 1, in Å | moments at x = 0 and 1, in μB", "nearest_atoms": ["Pd1 | 0.00 0.00 0.00 | 0.00 0.00 -0.22 | 0.22 0.00", "Ge1 | -1.52 -1.51 1.01 | 0.07 0.06 -0.04 | 0.01 0.00", "Ge2 | 1.52 1.51 1.01 | -0.07 -0.06 -0.04 | 0.01 0.00", "Ge3 | -1.36 1.35 -1.47 | -0.09 0.10 0.06 | 0.12 0.00", "Ge4 | 1.36 -1.35 -1.47 | 0.09 -0.10 0.06 | 0.12 0.00", "Ge5 | 2.84 -2.84 -0.21 | 0.08 -0.08 -0.01 | 0.04 0.00", "Ge6 | -2.84 2.84 -0.22 | -0.08 0.08 -0.01 | 0.04 0.00", "Ge7 | 4.25 -4.25 -1.64 | 0.05 -0.05 -0.01 | 0.03 0.00", "Ge8 | -4.25 4.25 -1.64 | -0.05 0.05 -0.01 | 0.03 0.00"]}, "curves_in_HSE06": {"columns": "x | Q in u½Å | the cell's energy in eV above its own minimum, of Pd_Ge(-1) | of Pd_Ge(-2). Brackets mark a point that the curve leaves out, as one charge's electrons are changing their state there or before it, and a dash one that wasn't obtained.", "points": ["-3.52 | -14.00 | 2.445 | (2.705)", "-2.56 | -10.18 | 1.386 | (1.677)", "-1.71 | -6.81 | 0.613 | 0.943", "-0.89 | -3.55 | 0.160 | 0.418", "0.00 | 0.00 | 0.000 | 0.106", "0.25 | 0.99 | 0.011 | 0.059", "0.50 | 1.99 | 0.043 | 0.026", "0.75 | 2.98 | (0.092) | 0.006", "1.00 | 3.98 | (0.118) | 0.000", "2.16 | 8.59 | (0.242) | 0.166", "3.13 | 12.43 | (0.719) | 0.674", "3.90 | 15.50 | (1.484) | 1.433", "4.70 | 18.70 | (2.684) | 2.603"]}, "host_crystal": {"primitive_cell_Å": ["0.0000 2.8289 -2.8289", "-2.8285 -2.8288 0.0000", "0.0000 2.8289 2.8289"], "supercell_matrix": [[3, 6, 3], [3, 0, 3], [3, 0, -3]], "nearest_image_Å": 17, "means_over_directions_in_HSE06": {"optical_permittivity": 15.36, "static_permittivity": 15.4}, "masses_of_one_band_and_valley_in_HSE06": {"electron": {"density_of_states": 0.21, "harmonic_mean": 0.12}, "hole": {"density_of_states": 0.39, "harmonic_mean": 0.077}}}, "notes_on_the_results": {"notes_with_values_in_HSE06_unless_they_name_another_method": ["In the search for starts Pd_Ge(-1) had another spin within 0.1 eV, so its spin is undecided.", "In the search for starts Pd_Ge(-2) had another spin within 0.1 eV, so its spin is undecided.", "In HSE06, DD-r²SCAN and HISS the carrier changes its orbital on the defect between the minima. The curves keep to one orbital, so barriers beyond that change are less sure.", "In r²SCAN the level lies outside the gap, so one of the two charges would give up its carrier to a band."]}, "run_times": ["HSE06 relaxation and search for lower electronic states in our DFT code, 3 runs (216 atoms): 39 to 50 s each on one H100.", "HSE06 in our DFT code: both charges' relaxations, the points of both curves, and the searches for lower electronic states (216 atoms): 815 s on one H100.", "HSE06 relaxation of the perfect supercell, and band edges in the primitive cell, in our DFT code (216 atoms): 15 s on one H100.", "HSE06 electron–phonon couplings with the band edges in our DFT code (216 atoms): 264 s on one H100.", "DD-r²SCAN in our DFT code: both charges' relaxations, the points of both curves, and the searches for lower electronic states (216 atoms): 899 s on one H100.", "DD-r²SCAN relaxation of the perfect supercell, and band edges in the primitive cell, in our DFT code (216 atoms): 21 s on one H200.", "HISS in our DFT code: both charges' relaxations, the points of both curves, and the searches for lower electronic states (216 atoms): 645 s on one H100.", "HISS relaxation of the perfect supercell, and band edges in the primitive cell, in our DFT code (216 atoms): 36 s on one H200.", "r²SCAN in our DFT code: both charges' relaxations, the points of both curves, and the searches for lower electronic states (216 atoms): 3,627 s on 32 vCPUs (Intel Xeon).", "r²SCAN relaxation of the perfect supercell, and band edges in the primitive cell, in our DFT code (216 atoms): 46 s on 32 vCPUs (AMD EPYC)."]}